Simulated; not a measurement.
{"formula": "BiSbI6", "space_group": "C2", "property": "refractive index and optical absorption", "method": {"name": "r²SCAN+rVV10 by independent particles, moved to HSE06's gap, without excitons, local fields, phonons or spin–orbit coupling", "program": "dft", "known_error": "In our tests on 54 crystals with direct gaps over 1.2 eV, it missed the refractive index measured below the gap by 3% on average, while Abbe numbers were about a quarter too high, and absorption near the edge was often only half the measured."}, "notes": ["Local fields would lower the index and the absorption most for light polarised perpendicular to its layers. In our tests on four layered semiconductors, that index less the one within the layers was 0.2 to 0.6 too high, so a large birefringence may be half the real one, and a small one many times too small or of the wrong sign. If p, d or f levels of Bi, Sb and I form a band edge, spin–orbit coupling mixes them, which can shrink the spread between polarisations.", "The onsets share the error of HSE06's gap. In our tests on 56 compounds of Tl, Pb or Bi, HSE06 without spin–orbit coupling missed the measured gap by 0.5 eV on average, and was usually too wide.", "Coordinates of k are in the reciprocal axes of the conventional cell.", "The remaining notes are on the crystal's structure and ground state.", "Without spin–orbit coupling, the gap in r²SCAN+rVV10 of a compound of Pb, Bi or Po can be far wider than the real one, as it is in PbTe and Bi₂Te₃.", "With spin–orbit coupling a gap in r²SCAN+rVV10 is usually too narrow, so it needn't be nearer the real one than the gap without."], "caution": "Some of these results are doubtful; see the notes after them.", "values": {"refractive_index_at_long_wavelengths": 2.69, "electronic_permittivity": 7.21, "refractive_index_at_589_nm": 3.07, "refractive_index_at_589_nm_by_polarisation": {"perpendicular to the ab plane": 2.98, "along b": 3.1, "along a": 3.11}, "birefringence_at_long_wavelengths": 0.057, "birefringence_at_589_nm": 0.125, "abbe_number": null, "onset_of_direct_absorption_at_1_per_μm_eV": 2.66, "onset_above_band_gap_eV": 0.04, "onset_of_direct_absorption_at_10_per_μm_eV": 2.87, "direct_absorption_at_589_nm_per_μm": 0, "efficiency_of_an_ideal_solar_cell_0.5_μm_thick_by_direct_absorption_percent": 9.5}, "structure": {"cell": {"a": 7.478, "b": 12.958, "c": 7.411, "beta": 109.47}, "sites": [["Bi", "2a", 0, 0, 0], ["Sb", "2a", 0, 0.6665, 0], ["I", "4c", 0.2464, 0.8306, 0.2604], ["I", "4c", 0.2444, 0.6667, 0.7459], ["I", "4c", 0.2476, 0.5033, 0.2554]], "relaxed_in": "r²SCAN+rVV10", "starting_structure": "a calculated one from the Open Quantum Materials Database"}, "ground_state": {"method": "r²SCAN+rVV10", "program": "dft", "energy_above_hull_meV_per_atom": 2, "magnetic_order": "none"}, "notes_on_the_results": {"notes": ["Every transition is moved up by 0.34 eV, which makes the least direct gap 2.62 eV, as in HSE06. That is also its band gap.", "The transition across r²SCAN+rVV10's least direct gap, at the zone-boundary point k = (0, 0, 0.5), is allowed: its Kane energy 2|p|²/m is 1.20 eV, as a mean over polarisations.", "Some polarisation reaches 1 per μm at 2.62 eV, and at 2.82 eV all of them do, a spread of 0.19 eV. The first polarisation lies at 49° from c and the last along b, 90° apart.", "Up to 10 eV, the mean ε₂, smoothed by 0.1 eV, has peaks of 18 at 4.2 eV and 4.8 at 8.8 eV.", "The mean index rises by 0.4717 from 656 to 486 nm, for an Abbe number of 4.4, which doesn't count, since the crystal absorbs at or near those wavelengths.", "Sunlight (AM1.5G) offers 4.8 mA/cm² above the band gap of 2.62 eV, of which a film 500 nm thick on a mirror, with no reflection at its front, absorbs 4.4. With only the radiative loss of a perfect absorber with that gap, a film's efficiency would be 9.5%.", "Spin–orbit coupling, which is left out, narrows the least direct gap by 0.83 eV, and may move the onsets by as much. The absorption at 589 nm could then be much stronger. A solar cell's efficiency could be far from this one."]}, "run_times": {"this_property": ["HSE06 single point with band energies (8 atoms, 3×3×3 k-mesh, bands at 11 k-points): 47 s on 16 vCPUs (Intel Xeon).", "r²SCAN+rVV10 single point with independent-particle optics (8 atoms, 60 k-points, 30-point k-mesh for the optics, 123 bands, k·p interpolation between the k-points): 2.0 min on 4 vCPUs (Intel Xeon).", "r²SCAN+rVV10 single point with independent-particle optics (8 atoms, 60 k-points, 1 k-point for the optics, 19 empty bands): 80 s on 4 vCPUs (Intel Xeon).", "Together these used 26 vCPU-minutes."]}}